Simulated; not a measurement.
{"formula": "Cs4SrPb3F12", "space_group": "Im-3m", "property": "Bader charges", "method": {"name": "r²SCAN, with Bader's analysis of the density", "program": "our DFT code", "known_error": "In our tests on over 100 crystals, our DFT code's and VASP's mean charges of an element differed by 0.01 e in the median, and by about 0.3 e at most, in perchlorates, where our DFT code's match a calculation with all the electrons."}, "notes": ["A Bader charge is not an oxidation state: in a salt it's usually smaller, and in an alloy it also counts how the atoms share the space.", "Our own script averages the atoms' charges, and gives any maximum of the density on a bond between two like atoms of a non-metal or metalloid to those atoms.", "The values leave out spin–orbit coupling.", "The remaining notes are on the crystal's structure and ground state.", "Without spin–orbit coupling, the gap in r²SCAN of a halide of Tl or Pb is typically about 10% too narrow.", "With spin–orbit coupling a gap in r²SCAN is usually too narrow, so it needn't be nearer the real one than the gap without."], "structure": {"cell": {"a": 9.635}, "sites": [["Cs", "8c", 0.25, 0.25, 0.25], ["Sr", "2a", 0, 0, 0], ["Pb", "6b", 0, 0.5, 0.5], ["F", "12d", 0.25, 0, 0.5], ["F", "12e", 0.2476, 0, 0]], "relaxed_in": "r²SCAN", "starting_structure": "a calculated one from the Alexandria database"}, "values": {"mean_charges_e": {"Cs": 0.92, "Sr": 1.69, "Pb": 1.58, "F": -0.84}, "mean_basin_volumes_Å3": {"Cs": 37.8, "Sr": 16.6, "Pb": 20.9, "F": 18.0}}, "ground_state": {"method": "r²SCAN", "program": "our DFT code", "energy_above_hull_meV_per_atom": 16, "magnetic_order": "none"}, "run_times": {"this_property": ["Our DFT code, r²SCAN single point with Bader charges (20 atoms, 5×5×5 k-mesh): 12 s on 4 vCPUs (AMD EPYC)."]}}